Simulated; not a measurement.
{"what": "Modifying a surface, as before an etch: added HCl, on bare α-MoO₃(010)", "coverage": "4 HCl molecules in the cell, which is 3.1 per nm², or 4/9 for each (1×1) cell of the unreconstructed face", "series": "The coverage changes, through 1, 2, 4, 7, 9 and 14 in the cell.", "method": "Plane-wave PAW DFT in our DFT code, with a smooth cutoff centred on 570 eV, a Γ-centred 2×2 mesh, a dipole correction, and Gaussian smearing of 0.02 eV, extrapolated to zero. Slabs and gases were relaxed in r²SCAN+rVV10. RPBE, rev-vdW-DF2 and HSE06 are single points on the r²SCAN+rVV10 structures and lattice, and of those only rev-vdW-DF2 has dispersion. The cell keeps the untreated lattice, so a modified layer can be strained. Energies have no zero-point, thermal or spin–orbit terms, and none is a barrier. Each slab's energy had a search for lower electronic states, spin-polarised ones included (a lighter one in HSE06). Each gas is the lowest of a few shapes, in each functional's own lowest spin, which needn't be the measured ground state.", "starting_surface": "Mo₁₈O₅₄, over 129.2 Å². The slab was cut from the bulk crystal, with one double layer of octahedra, of which the lower Mo and two in three of their O are held. The face's indices are those of the setting Pbnm. The slab is one sheet, which is too thin for a step that removes Mo.", "search": "Basin hopping with short anneals, on the learned potentials PET-MAD-XS and PET-MAD-S (1.6), which have no spin, tried 5,738 structures, with the added atoms on the surface, in its bonds and beneath it. From the lowest, 200 more were tried on another learned potential. In at least one round the lowest there didn't count, as part of its layer had come off or stood too high. The lowest structures at a neighbouring coverage (after a further search) and with other added elements were also tried here, first on a learned potential. The surface's own atoms could move, but none was added or lost. A structure didn't count if a molecule had come off (but for a hydride that hydrogen bonds hold), if two like added atoms had bonded, if one lay among the held atoms, or if it stood over 6 Å above the starting top. DFT calculated 22 of them and relaxed 13, with PET-MAD-S choosing the optimiser's steps. The lowest in this cell needn't be the real surface's form, nor one that it can reach.", "known_errors": "This surface's values haven't been checked against measurements. On elemental metals, r²SCAN+rVV10 overbound 14 measured adatoms by a mean 12% of their bonds (0.41 eV), and RPBE erred by 5%. Against nine measured enthalpies of reactions among main-group gases, the bare electronic energies were off by a mean 2% (0.16 eV) in r²SCAN+rVV10, 8% in RPBE, 5% in rev-vdW-DF2 and 2% in HSE06. Against four of tungsten's fluorides, which also lack spin–orbit coupling, r²SCAN+rVV10 overbound by a mean 7% (0.9 eV). Removal energies haven't been checked against measurements, and aren't etch rates. They can jump by several eV between coverages, with how well the hole heals. Of about 1,600 whose remaining atoms another calculation also reached, a fifth were over 10% lower with the rest in its lowest known form. RPBE's removal energies can be far below the others'. In one test each on Si, TiN and HfO₂, relaxing the slabs in RPBE at its own volume raised them by 1, 5 and 19% (up to 0.65 eV), which closed under a fifth of that difference. A second search, twice as hard and from another seed, ended over 0.05 eV a cell above or below the first in 3 of 78 plain overlayers, and in 33 of 76 rebuilt layers. Those 33 differed by a median 3% of the mean reaction energy (0.04 eV), and four by over 10%. On the same structures and one k-point, VASP differed from our DFT code by a mean 0.7% in both 173 reaction energies (0.01 eV) and 100 removal energies (0.03 eV). Lower structures can still have been missed. A rebuilt layer's shift of levels depends on the structure that its search ended in, which all the methods share. In 76 such layers a second search moved it by a mean 22% (0.24 eV) in r²SCAN+rVV10, and by up to 2 eV, with a change of sign. It moved 78 plain overlayers' shifts by a mean 4%, and seven of those by 0.05 to 0.5 eV.", "lowest_structure_in_r²SCAN+rVV10": "Back bonds broken in the cell: 4. Added atoms that lie beneath a neighbour, other than H on N, O or a halogen: 1. Atoms other than H, N, O, S and halogens that lie over 1.2 Å from the starting places that they best match: 1 Mo (up to 5.8 Å; 1 lifted by over 1.5 Å, and at most 4.0). Still whole: 0 of the 4 HCl. Formed, and still on the surface: 1 H₂O (1 bonded to an atom of the surface).", "reaction_energies_eV (negative is downhill)": [{"reaction": "HCl(g) → HCl(surface, split or whole)", "mean_from_the_starting_surface": {"r²SCAN+rVV10": -0.35, "RPBE": 0.02, "rev-vdW-DF2": -0.29, "HSE06": -0.18}, "methods_on_its_sign": "too near zero to tell", "mean_from_2_to_4_in_the_cell": {"r²SCAN+rVV10": -0.47, "RPBE": -0.09, "rev-vdW-DF2": -0.41, "HSE06": -0.34}}], "taking_off_an_atom": {"about": "The energy to take one atom of the surface into the gas, alone or with ligands from within 5 Å. PET-MAD-S ranked up to 12 unlike atoms that have enough within that reach, mostly with only their own and the nearest others, and DFT relaxed what the easiest of those left behind. That had no further search, so each value is an upper bound on its reaction's energy in this cell. A lone atom was taken from a modified site. Bonds and moves are net changes, since a like atom can drop into the hole. Only these products were tried.", "from_this_surface": [{"leaves_as": "H₂O(g)", "its_unpaired_electrons_in_r²SCAN+rVV10": 0, "energy_eV": {"r²SCAN+rVV10": 1.18, "RPBE": 0.42, "rev-vdW-DF2": 1.04, "HSE06": 0.87}, "methods_on_the_sign": "they agree", "bonds_cut": {"Mo–O": 1, "O–H": 2}, "its_ligands": "It had none of its 2 ligands, and took 2 from other atoms.", "atoms_tried": 4, "largest_move_of_the_rest_Å": 3.63}]}, "the_modified_layer": {"about": "All in r²SCAN+rVV10, as means over each group. For the surface's own atoms, two numbers are the values before and after the modification. Bonds are judged by distance. A back bond joins two of the starting surface's atoms, other than H and terminal groups, and counts as broken once it's 25% longer or another atom has gone into it. ICOHP (more negative for a stronger covalent bond, and not a bond energy) and the bond order ICOBI come from our DFT code's own, still provisional projection, and compare only between bonds of the same elements. Bader's charges are left out where their basins are in doubt. Löwdin's depend on the projection, and show only trends.", "added_atoms": [{"atoms": "3 Cl, bonded to 1 Mo", "height_over_those_Å": 0.12, "Bader_charge_e": -0.46, "Löwdin_charge_e": -0.24, "Cl–Mo": {"length_Å": 2.373, "range_Å": [2.22, 2.62], "ICOHP_eV": -4.04, "ICOBI": 0.76}}, {"atoms": "1 Cl, bonded to 1 Mo, with at least one of those over 0.6 Å above it", "height_over_those_Å": -0.62, "Bader_charge_e": -0.36, "Löwdin_charge_e": -0.15, "Cl–Mo": {"length_Å": 2.267, "ICOHP_eV": -4.66, "ICOBI": 0.94}}, {"atoms": "4 H, bonded to 1 O", "height_over_those_Å": -0.01, "Bader_charge_e": 0.64, "Löwdin_charge_e": 0.4, "H–O": {"length_Å": 0.991, "ICOHP_eV": -8.87, "ICOBI": 0.69}}], "lowest_and_highest_added_atom_over_the_starting_top_Å": [-1.83, 2.23], "mean_distance_to_the_nearest_like_added_atom_Å": {"H": 2.0, "Cl": 3.44}, "the_surface's_atoms": [{"atoms": "1 Mo, bonded to 1 Cl of the added atoms", "rise_Å": 0.01, "Bader_charge_e": [2.8, 2.79], "change_of_Löwdin_charge_e": -0.03, "back_bonds_an_atom": {"before": 4.0, "kept": 3.0, "broken": 1.0, "new": {"O": 1.0}}, "kept_back_bonds": {"to": "O", "length_Å": [1.875, 1.845], "ICOHP_eV": [-6.54, -7.13], "ICOBI": [0.933, 1.044]}}, {"atoms": "1 lifted Mo, bonded to 3 Cl of the added atoms", "rise_Å": 3.98, "Bader_charge_e": [2.8, 2.5], "change_of_Löwdin_charge_e": -0.31, "back_bonds_an_atom": {"before": 4.0, "kept": 1.0, "broken": 3.0}, "kept_back_bonds": {"to": "O", "length_Å": [1.75, 2.184], "ICOHP_eV": [-9.18, -2.6], "ICOBI": [1.429, 0.348]}}, {"atoms": "2 O, bonded to 1 H of the added atoms", "rise_Å": -0.08, "Bader_charge_e": [-1.13, -1.16], "change_of_Löwdin_charge_e": 0.06, "back_bonds_an_atom": {"before": 2.0, "kept": 1.0, "broken": 1.0, "new": {"Mo": 1.0}}, "kept_back_bonds": {"to": "Mo", "length_Å": [1.939, 1.908], "ICOHP_eV": [-5.21, -5.57], "ICOBI": [0.685, 0.772]}}, {"atoms": "1 lifted O, bonded to 2 H of the added atoms", "rise_Å": 3.75, "Bader_charge_e": [-0.96, -1.2], "change_of_Löwdin_charge_e": -0.06, "back_bonds_an_atom": {"before": 2.0, "kept": 1.0, "broken": 1.0}, "kept_back_bonds": {"to": "Mo", "length_Å": [1.75, 2.184], "ICOHP_eV": [-9.18, -2.6], "ICOBI": [1.429, 0.348]}}], "broken_back_bonds_in_the_cell": 4}, "levels_eV": {"about": "The edges are the highest filled and lowest empty levels on the mesh, from the vacuum over the top face. The whole slab's are often states of its untreated back, so the upper half's take only levels with a third or more of their weight above about the starting slab's middle, and can jump by 1 eV or more as a level crosses that share. They are a thin slab's, which may be surface states, and aren't the bulk's ionisation energy or electron affinity.", "edges": {"r²SCAN+rVV10": {"before": {"whole_slab": [-8.9, -6.58], "upper_half": [-8.9, -6.58]}, "after": {"whole_slab": [-7.78, -6.31], "upper_half": [-7.91, -6.31]}}, "HSE06": {"before": {"whole_slab": [-9.62, -6.35], "upper_half": [-9.62, -6.35]}, "after": {"whole_slab": [-8.48, -6.07], "upper_half": [-8.6, -6.07]}}}, "rise_of_the_vacuum_level_over_the_held_atoms'_potential": {"r²SCAN+rVV10": -1.1, "RPBE": -1.08, "rev-vdW-DF2": -1.08, "HSE06": -1.1}}, "other_structures": {"others_that_r²SCAN+rVV10_relaxed_to_within_0.01_to_0.2_eV_a_cell": 3, "some_with_other_sites_or_bonds (which needn't be the next lowest)": [{"r²SCAN+rVV10_energy_above_this_one_eV_a_cell": 0.05, "added_atoms": "4 H bonded to 1 O; 2 Cl bonded to 1 Mo; 2 Cl bonded to 1 Mo, with at least one of those over 0.6 Å above it. Broken bonds of the surface's own: 5."}, {"r²SCAN+rVV10_energy_above_this_one_eV_a_cell": 0.33, "added_atoms": "4 Cl bonded to 1 H; 4 H bonded to 1 Cl. Broken bonds of the surface's own: 0."}]}, "structure": {"about": "Relaxed in r²SCAN+rVV10, in Cartesian Å, and without its 9 deepest atoms.", "cell": [[11.036, 0.0, 0.0], [0.0, 11.71, 0.0], [0.0, 0.0, 26.0]], "added": ["Cl 10.27 11.25 10.45", "Cl 2.53 10.55 10.33", "Cl 2.76 2.19 9.93", "H 10.04 2.09 9.87", "H 0.25 2.95 9.39", "Cl 0.91 9.54 7.25", "H 10.75 8.28 6.40", "H 2.11 8.28 6.39"], "others": ["O 1.28 0.89 12.18", "Mo 1.23 0.64 10.54", "O 10.95 2.32 10.10", "O 0.97 0.53 8.29", "O 4.63 0.14 8.24", "O 8.23 0.23 8.24", "O 8.29 7.96 8.23", "O 4.56 7.97 8.22", "O 4.62 4.03 8.22", "O 8.36 3.94 8.19", "O 0.77 3.83 8.17", "Mo 4.60 0.29 6.57", "Mo 0.92 0.35 6.57", "Mo 8.25 8.13 6.57", "Mo 8.27 0.30 6.57", "Mo 4.61 8.13 6.56", "Mo 4.60 4.21 6.56", "O 0.92 5.94 6.55", "Mo 8.28 4.20 6.54", "Mo 0.91 4.27 6.52", "O 8.22 5.93 6.40", "O 8.26 9.88 6.38", "O 4.64 5.94 6.36", "O 4.61 9.87 6.35", "O 4.56 2.02 6.35", "O 8.31 2.01 6.27", "O 0.90 2.01 6.14", "O 10.14 11.69 6.10", "O 2.73 11.69 6.07", "O 2.76 3.93 6.04", "O 6.43 0.03 6.04", "O 6.43 7.81 6.03", "O 6.44 3.86 6.03", "O 10.10 3.94 5.97", "O 10.02 7.77 5.95", "O 2.84 7.77 5.94", "O 0.91 11.67 4.26", "O 0.92 3.92 4.23", "O 4.59 11.71 4.21", "O 8.28 11.70 4.21", "O 8.24 7.82 4.20", "O 4.59 3.89 4.20", "O 4.62 7.82 4.20", "O 8.27 3.90 4.19", "O 0.91 7.79 4.04", "O 2.75 1.87 3.88", "O 2.75 5.77 3.88", "O 2.75 9.67 3.88", "O 6.43 1.87 3.88", "O 6.43 5.77 3.88", "O 6.43 9.67 3.88", "O 10.11 1.87 3.88", "O 10.11 5.77 3.88", "O 10.11 9.67 3.88", "Mo 2.75 3.60 3.66", "Mo 2.75 7.51 3.66", "Mo 2.75 11.41 3.66", "Mo 6.43 3.60 3.66", "Mo 6.43 7.51 3.66", "Mo 6.43 11.41 3.66", "Mo 10.11 3.60 3.66", "Mo 10.11 7.51 3.66", "Mo 10.11 11.41 3.66"]}, "run_times": ["r²SCAN+rVV10 relaxation of the starting surface in our DFT code, with other functionals' single points (72 atoms): 564 s on 16 vCPUs (AMD EPYC).", "r²SCAN+rVV10 relaxations of a gas in our DFT code, with other functionals' single points, 2 runs (2 to 3 atoms): 291 to 800 s each on 8 vCPUs (AMD EPYC).", "relaxations with the treatment undone, on the learned potential PET-MAD-S (1.6): 23 s on 16 vCPUs (Intel Xeon 6975P-C).", "HSE06 single points in our DFT code, from r²SCAN+rVV10's states (72 atoms): 723 s on 32 vCPUs (AMD EPYC 9755).", "basin hopping on the learned potentials PET-MAD-XS and PET-MAD-S (1.6), 4 runs (80 atoms): 1,498 to 2,186 s each on 16 vCPUs (AMD EPYC, Intel Xeon).", "random changes to structures, with no calculation: 5 s on 4 vCPUs (Intel Xeon).", "relaxations with a learned potential, and not DFT, 3 runs (80 atoms): 2 to 34 s each on one shared H100.", "r²SCAN+rVV10 relaxations of a coverage's candidates in our DFT code, with other functionals' single points, 2 runs (80 atoms): 1,799 to 8,142 s each on 16 vCPUs (AMD EPYC 9755, Intel Xeon).", "r²SCAN+rVV10 relaxations of the surfaces that products leave behind, in our DFT code, with other functionals' single points (77 atoms): 631 s on 16 vCPUs (AMD EPYC).", "HSE06 single points in our DFT code, from r²SCAN+rVV10's states (80 atoms): 56 s on one H100."]}